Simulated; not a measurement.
{"formula": "Ca2Au4Ga3Sb", "space_group": "P-4m2", "property": "electric field gradients and quadrupole couplings", "method": {"name": "r²SCAN", "program": "dft", "known_error": "These runs use's own PAW data, which differ from the ground state's."}, "notes": ["The gradients are for atoms at rest. Vzz is the tensor's principal value of largest size. A coupling is the size of eQVzz/h, for the isotope's tabulated quadrupole moment Q (Stone, IAEA, INDC(NDS)-0833, 2021). A site's number counts its element's sites in the structure's order.", "Spin–orbit coupling is left out, which can move the gradients at and beside Au and Sb. In our tests it moved some heavy elements' by next to nothing, and Bi's in Bi₂Se₃ by over half."], "caution": "Some of these results are doubtful; see the notes after them.", "structure": {"cell": {"a": 4.43, "c": 10.937}, "sites": [["Ca", "2g", 0, 0.5, 0.2355], ["Au", "1a", 0, 0, 0], ["Au", "1b", 0.5, 0.5, 0], ["Au", "2g", 0, 0.5, 0.6521], ["Ga", "1c", 0.5, 0.5, 0.5], ["Ga", "2g", 0, 0.5, 0.8785], ["Sb", "1d", 0, 0, 0.5]], "relaxed_in": "r²SCAN", "starting_structure": "a calculated one from the Alexandria database"}, "values": {"sites": {"Ca": {"Vzz_1e21_V_per_m2": 0.81, "asymmetry": 0.65, "isotope": "43Ca", "quadrupole_coupling_size_MHz": 0.796, "highest_NQR_line_MHz": 0.163}, "Au1": {"Vzz_1e21_V_per_m2": 3.59, "asymmetry": 0.0, "Vzz_axis": "along c", "isotope": "197Au", "quadrupole_coupling_size_MHz": 47.4, "highest_NQR_line_MHz": 23.7}, "Au2": {"Vzz_1e21_V_per_m2": 5.06, "asymmetry": 0.0, "Vzz_axis": "along c", "isotope": "197Au", "quadrupole_coupling_size_MHz": 66.9, "highest_NQR_line_MHz": 33.4}, "Au3": {"Vzz_1e21_V_per_m2": -9.89, "asymmetry": 0.65, "Vzz_axis": "along c (towards a neighbouring Ga)", "isotope": "197Au", "quadrupole_coupling_size_MHz": 131, "highest_NQR_line_MHz": 69.8}, "Ga1": {"Vzz_1e21_V_per_m2": -5.75, "asymmetry": 0.0, "isotope": "69Ga", "quadrupole_coupling_size_MHz": 23.8, "highest_NQR_line_MHz": 11.9}, "Ga2": {"Vzz_1e21_V_per_m2": -2.38, "asymmetry": 0.12, "isotope": "69Ga", "quadrupole_coupling_size_MHz": 9.82, "highest_NQR_line_MHz": 4.92}, "Sb": {"Vzz_1e21_V_per_m2": -7.84, "asymmetry": 0.0, "isotope": "121Sb", "quadrupole_coupling_size_MHz": 103, "highest_NQR_line_MHz": 30.9}}}, "ground_state": {"method": "r²SCAN", "program": "dft", "energy_above_hull_meV_per_atom": 70, "magnetic_order": "none"}, "notes_on_the_results": {"notes": ["At Au1, a coarser mesh of k-points changes the gradient by 14%.", "By Löwdin's projections in the DFT code, Au1's d orbitals hold 9.61 electrons, and dxy + dx²−y² − (dxz + dyz)/2 − dz² is 0.00, with z along the axis of Vzz; Au2's d orbitals hold 9.61 electrons, and dxy + dx²−y² − (dxz + dyz)/2 − dz² is 0.00, with z along the axis of Vzz; Au3's d orbitals hold 9.62 electrons, and dxy + dx²−y² − (dxz + dyz)/2 − dz² is +0.02, with z along the axis of Vzz. These counts move charge from anions to cations, so they compare only between sites with like neighbours, and to about 0.03 electron. A positive imbalance makes Vzz more positive, but uneven p orbitals, which aren't counted, often outweigh it.", "The gradient at Au1, Au2 and Au3 is less sure than the known error says. Those of linear gold(I) were 11 to 38% too small, and those of square-planar gold(III) up to 1.9 mm/s off, most of all where the measured one is near zero.", "At Ca, Ga1, Ga2 and Sb, a coarser mesh of k-points may change the gradient by up to a quarter, or by 0.04 × 10²¹ V/m² where it is small."]}, "run_times": {"this_property": ["r²SCAN single point with electric field gradients (10 atoms, 1,960 k-points): 2.5 min on 4 vCPUs (Intel Xeon).", "r²SCAN single point with electric field gradients on a coarser k-mesh as a check (10 atoms, 800 k-points): 41 s on 4 vCPUs (Intel Xeon).", "r²SCAN single point (10 atoms, 384 k-points): 49 s on 4 vCPUs (Intel Xeon).", "Together these used 16 vCPU-minutes."]}}